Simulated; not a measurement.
{"formula": "IrBe5", "space_group": "F-43m", "property": "orbital make-up of the electronic states", "method": {"name": "r²SCAN, with Löwdin's projections of the states", "program": "our DFT code", "known_error": "In our tests on 61 crystals, our DFT code and VASP agreed within 0.05 eV on a centre and 1 point on a share nine times in ten, but another choice of orbitals often changes a share by 10 to 60% of itself, and typically moves a centre by 0.1 eV, or by 0.3 for an early metal's d and 0.7 for a metal's p."}, "notes": ["Our DFT code projects the states on free atoms' orbitals, made orthogonal by Löwdin's method, and our own script averages over energy, so counts and shares are approximate.", "A shell's centre is the mean energy of the middle 80% of its filled states, over all its element's atoms, and its marks are the means around their 10% and 90% points. Its count includes its share of the bonds, so a formally empty shell has one too.", "Energies are from the Fermi level, and states are counted down to −12 eV. A shell may have gaps between its marks, so its centre is a mean and needn't be a level. Weight in a distant band can pull a mark far out, and the centre too.", "Densities of states are of both spins, and are converged to about 5%, except beside narrow peaks and in dips. Those at the Fermi level are averaged over about 0.1 eV, so beside a steep edge they take in its tail.", "These states are calculated without spin–orbit coupling, which would split Ir 5d."], "caution": "Some of these results are doubtful; see the notes after them.", "structure": {"cell": {"a": 5.933}, "sites": [["Ir", "4a", 0, 0, 0], ["Be", "4c", 0.25, 0.25, 0.25], ["Be", "16e", 0.6252, 0.6252, 0.6252]], "relaxed_in": "r²SCAN", "starting_structure": "a calculated one, made by putting other elements into a structure from the Materials Project or the Crystallography Open Database and relaxing it with the learned potential PET-OMat"}, "values": {"filled_shells": {"Ir 5d": {"electrons_per_atom": 7.9, "centre_eV": -2.98, "lower_mark_eV": -5.5, "upper_mark_eV": -0.9}}, "states_at_the_fermi_level_per_eV_per_atom": 0.3, "mean_states_per_eV_per_atom_in_ranges_from_the_fermi_level": {"−1.5 to 0 eV": 0.42, "−0.3 to 0 eV": 0.37, "0 to 0.3 eV": 0.22, "0 to 1.5 eV": 0.11}, "shares_at_the_fermi_level_percent": {"Ir 5d": 32, "the rest": 68}, "states_at_the_fermi_level_per_eV_per_atom_of_its_element": {"Ir 5d": 0.57}}, "ground_state": {"method": "r²SCAN", "program": "our DFT code", "energy_above_hull_meV_per_atom": 0, "magnetic_order": "none"}, "notes_on_the_results": {"notes": ["Within 1.5 eV of the Fermi level the density of states, per eV and atom and averaged over about 0.1 eV, is highest (0.57) at the lower end of that range. Within 1.5 eV of the Fermi level it is lowest (0.002) at the upper end of that range.", "The rest of the states lies in shells that aren't named, such as most elements' outer s, or in no orbital, as between the atoms. At the Fermi level it is so large that the named shells are a poor description. Most metals' empty p shells aren't projected on, so their neighbours' counts and shares take in part of that weight."]}, "run_times": {"this_property": ["Our DFT code, r²SCAN single point with density of states (6 atoms, 10×10×10 k-mesh, 19×19×19 k-mesh for the density of states): 13 s on 4 vCPUs (Intel Xeon)."]}}